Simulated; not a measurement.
{"property": "capture of carriers at a defect's level", "host": "wurtzite GaN", "formula": "GaN", "space_group": "P6_3mc", "defect": "Li on a site of Ga next to a vacancy of N", "symbol": "Li_Ga–v_N", "level": "(+1/0)", "series": ["Capture at the levels of Li_Ga–v_N in wurtzite GaN", "Capture at the (+1/0) level of Li_Ga in wurtzite GaN, alone and with a neighbouring defect", "Capture at the (+1/0) level of v_N in wurtzite GaN, alone and with a neighbouring defect"], "method": "Every value is calculated by DFT, and not measured, in our plane-wave PAW DFT code. Each is under its method's name: the screened hybrid HSE06; DD-r²SCAN, which is r²SCAN with a share of 1/ε∞ = 0.184 of unscreened exact exchange; the middle-range hybrid HISS; or plain r²SCAN, whose gap is too narrow. The cell has 156 sites, on r²SCAN's lattice, with one mean-value k-point and smooth cutoffs centred on 480 eV (HSE06 and HISS) and 510 eV (DD-r²SCAN and r²SCAN). Each charge's start came from a search of many sites, shapes and spins in r²SCAN and HSE06, on an earlier build. HSE06 relaxed those starts. To find two states that a downhill path joins, one charge's structure is then given the other charge and relaxed. Each method relaxed both states at those spins, and followed each along the line through the minima, with closed shells kept unpolarised. Lower electronic states were searched for at both minima's structures, and not at the other points. The points take a looser SCF tolerance than the default, which moved a test's energy by under 0.2 meV. Where the carrier leaves its orbital on the defect, the difference of the two curves is extended as a straight line. Levels have Kumagai and Oba's correction (Phys. Rev. B 89, 195205), and count from that method's own band edges. The ions beyond the cell are added, as a second vibration that a point charge displaces, to the relaxation energies, Huang–Rhys factors, light, barriers and cross-sections. Cross-sections follow Alkauskas, Yan and Van de Walle (Phys. Rev. B 90, 075202), on each method's anharmonic curves. All take HSE06's electron–phonon coupling with the bands within 26 meV of the edge, uncorrected for the cell's charge, and a point charge's Sommerfeld factor at HSE06's harmonic mean mass. That analysis is by our own code. There is no spin–orbit coupling, dispersion term, vibrational entropy or narrowing of the gap by vibrations.", "lab_check": {"result": "This kind missed most of the marks that were set before it was compared with measurements. Only its levels passed. The figures are HSE06's, mostly for Si, Ge and GaN, and no gate oxide or silicon nitride was checked.", "levels": "Passed in HSE06 and DD-r²SCAN, and missed in the other two. 55 of 57 were found, and missed by 0.13 eV on average (10% of the gap), and by up to 0.67. DD-r²SCAN's missed by 0.13, HISS's by 0.18 and r²SCAN's by 0.28. Differences within a host missed by 0.14 eV, which is 90% of their mean size, though those over 0.2 eV had the right sign in 93% of pairs. The only three in oxides (Ga₂O₃ and ZnO) were all about 0.4 eV too shallow (34 to 71% of their depth). HSE06's gaps of GaN and AlN are 8% too narrow, and the other hybrids' 5 to 16% too wide. Oxides' gaps may be further off.", "relaxation_energies": "Missed. 20 were too large by 0.17 eV on average (53% of the measured mean), as an offset and not a factor, and the other hybrids' were larger still. In GaN about 0.07 eV of that comes from how the measured ones are defined. Changes within a host were good to 28%, and those over 0.1 eV had the right sign in 96% of pairs. Ten phonon energies were 37% too low, largely as they leave out the ions beyond the cell.", "light": "Missed. All 16 energies were too low, by 0.45 eV on average (17%; DD-r²SCAN's missed by 12% and HISS's by 11%) and by up to 1.3 in ZnO, though changes over 0.2 eV within a host all had the right sign. Ten widths in GaN were within 11% on average, but their order was unreliable.", "cross_sections": "Missed badly. 30 of 44 got a value. The 16 that release under three times their relaxation energy were off by a median factor of 10, and by up to 10⁵. The other 14 were off by a median factor of about 6,000, and by up to 10¹⁰ or more, nearly all too low, as were all 7 at attractive centres.", "barriers": "Missed. The cross-sections' own had a value for only 11, which missed by 0.02 eV on average, or as much as their size. Of the 16 classical barriers on the curves, 8 were under 0.1 eV, and the rest were 0.12 to 2.3 eV. So a high barrier or a small cross-section here doesn't show that the real capture is slow."}, "known_error": "A random sample, of 69 levels of 25 defects, was repeated in HSE06 in a cell about twice as large, at one k-point. In gaps over 2 eV the levels moved by 0.3% of the gap on average, the relaxation energies by 1.5% of their mean and the barriers by 5% of theirs. In narrower gaps those were 1.3%, 7% and 27%, the last mostly in a few cases. Cross-sections typically moved under twofold, but at worst by over 10⁵ (in Ge). By the later, fuller set of those repeats, about one in nine distances between the minima, and one in seven Huang–Rhys factors, moved by 10% or more. Searching 26 crossings in all coordinates changed their barriers by about 20% of their mean, and lowered 5 by over 0.1 eV. In a small cell, VASP's HSE06 repeated 172 sums of the two relaxation energies to 0.3% of their mean in the wider gaps, and to 0.5% in the narrower. In one more it ended in another electronic state, and was 55% higher. A barrier that rests on an extended curve is rough. Searching 61 defects again, with three times the random moves, found a lower state at 7 of their 183 stable charges (4%).", "definitions": "Q is the mass-weighted distance along the straight line from the higher charge's minimum (x = 0) to the lower's (x = 1). A charge's relaxation energy is its energy at the other's structure above its own minimum. Its phonon energy is from the cell's curvature along Q about that minimum, and its Huang–Rhys factor counts the phonons in its relaxation. A barrier on the curves is the least classical energy at which the two states meet, with the carrier at its band's edge. Tunnelling or a crossing off the line can make a real activation energy far lower, and a repulsive centre's field adds to it. Marcus's is (released − λ)²/4λ, for the mean relaxation energy λ, where the two are within twofold. A capture is inverted if it releases more than the final charge's relaxation energy. Light's energies are vertical ones, between the level and that band's edge. They're given where they lie in the gap and both charges keep the carrier on the defect, and don't show that it glows. A width is at half height, for a Gaussian. It takes one vibration along the line for all those in the cell, and so is narrower than they would give wherever soft and stiff ones both take part. A cross-section is for direct capture by many phonons alone, into one final structure, and is the coefficient over √(3kT/m), with the density-of-states mass. It leaves out capture through excited or hydrogen-like states, other vibrations, Auger capture and light, so a real one can be far larger. The carrier is taken to be in its band, though many oxides trap holes by themselves. A host's atom between the sites, with an empty site beside it, has sometimes just swung aside by about 1 Å, with its bonds whole. A small v is a vacancy.", "notes_with_values_in_HSE06_unless_they_name_another_method": ["Some of these results are doubtful; see the notes after them."], "band_gap_eV": {"HSE06": 3.21, "DD-r²SCAN": 3.69, "HISS": 4.06, "r²SCAN": 2.36}, "level_above_valence_band_eV": {"HSE06": 1.4, "DD-r²SCAN": 1.59, "HISS": 1.85, "r²SCAN": 0.76}, "distance_between_the_minima_u½Å": {"HSE06": 4.08, "DD-r²SCAN": 4.02, "HISS": 3.97, "r²SCAN": 4.03}, "longest_move_of_an_atom_Å": {"HSE06": 0.27, "DD-r²SCAN": 0.27, "HISS": 0.26, "r²SCAN": 0.27}, "part_of_each_relaxation_energy_from_ions_beyond_the_cell_eV": 0.14, "states": [{"charge": 1, "net_spin_μB": 0, "structure_in_HSE06": "One Li lies 0.34 Å from a 4-fold site of Ga, with 3 N at 1.93 to 1.94 Å. A 4-fold site of N is empty, 2.29 Å from the Li.", "relaxation_energy_eV": {"HSE06": 0.94, "DD-r²SCAN": 0.96, "HISS": 1.04, "r²SCAN": 0.81}, "phonon_energy_meV": {"HSE06": 20, "DD-r²SCAN": 20, "HISS": 22, "r²SCAN": 19}, "Huang_Rhys_factor": {"HSE06": 42.0, "DD-r²SCAN": 42.0, "HISS": 43.0, "r²SCAN": 37.0}}, {"charge": 0, "net_spin_μB": 1, "structure_in_HSE06": "One Li lies on a 4-fold site of Ga, with 3 N at 1.95 to 1.96 Å. A 4-fold site of N is empty, 2.20 Å from the Li.", "relaxation_energy_eV": {"HSE06": 1.05, "DD-r²SCAN": 1.05, "HISS": 1.1, "r²SCAN": 0.97}, "phonon_energy_meV": {"HSE06": 22, "DD-r²SCAN": 23, "HISS": 24, "r²SCAN": 21}, "Huang_Rhys_factor": {"HSE06": 42.0, "DD-r²SCAN": 42.0, "HISS": 42.0, "r²SCAN": 41.0}}], "electron_capture": {"reaction": "Li_Ga–v_N(+1) + e⁻ → Li_Ga–v_N(0)", "centre": "attractive", "energy_released_eV": {"HSE06": 1.82, "DD-r²SCAN": 2.1, "HISS": 2.21, "r²SCAN": 1.6}, "barrier_rests_on_an_extended_curve_in": "DD-r²SCAN and HISS", "Marcus's_barrier_eV": {"HSE06": 0.17, "DD-r²SCAN": 0.3, "HISS": 0.3, "r²SCAN": 0.14}, "emitted_light_eV": {"HSE06": 0.77, "DD-r²SCAN": 1.05, "HISS": 1.11, "r²SCAN": 0.63}, "its_width_at_0_K_eV": {"HSE06": 0.42, "DD-r²SCAN": 0.42, "HISS": 0.43, "r²SCAN": 0.41}, "absorbed_light_that_frees_the_carrier_eV": {"HSE06": 2.76, "DD-r²SCAN": 3.06, "HISS": 3.25}, "direct_multiphonon_cross_section_at_300_K_cm²": {"HSE06": 1.3e-14, "DD-r²SCAN": 4.7e-16, "HISS": 2.3e-16, "r²SCAN": 4.7e-14}, "its_range_among_the_hybrids_in_decades": 1.8, "in_HSE06": {"coupling_eV_per_u½Å": 0.073, "coupling_taken_at": "Li_Ga–v_N(0)", "Sommerfeld_factor_at_300_K": 7.4, "coefficient_at_300_K_cm³_per_s": 3.3e-07, "cross_section_cm²": {"150 K": 5.1e-15, "450 K": 2.4e-14}, "its_activation_energy_near_300_K_eV": 0.04}}, "hole_capture": {"reaction": "Li_Ga–v_N(0) + h⁺ → Li_Ga–v_N(+1)", "centre": "neutral", "energy_released_eV": {"HSE06": 1.4, "DD-r²SCAN": 1.59, "HISS": 1.85, "r²SCAN": 0.76}, "barrier_on_the_curves_eV": {"HSE06": 0.07, "r²SCAN": 0.0}, "Marcus's_barrier_eV": {"HSE06": 0.04, "DD-r²SCAN": 0.08, "HISS": 0.14, "r²SCAN": 0.0}, "emitted_light_eV": {"HSE06": 0.45, "DD-r²SCAN": 0.63, "HISS": 0.81}, "its_width_at_0_K_eV": {"DD-r²SCAN": 0.39, "HISS": 0.42}, "absorbed_light_that_frees_the_carrier_eV": {"HSE06": 2.44, "DD-r²SCAN": 2.64, "HISS": 2.95, "r²SCAN": 1.74}, "direct_multiphonon_cross_section_at_300_K_cm²": {"HSE06": 4.4e-16, "DD-r²SCAN": 8.3e-17, "HISS": 1.6e-17, "r²SCAN": 2.8e-15}, "its_range_among_the_hybrids_in_decades": 1.4, "in_HSE06": {"coupling_eV_per_u½Å": 0.0073, "coupling_taken_at": "Li_Ga–v_N(+1)", "Sommerfeld_factor_at_300_K": 1.0, "coefficient_at_300_K_cm³_per_s": 4.5e-09, "cross_section_cm²": {"150 K": 3.3e-16, "450 K": 5.5e-16}, "its_activation_energy_near_300_K_eV": 0.01}}, "agreement_between_methods": {"the_level_lies": {"in the gap's lower half": "HSE06, DD-r²SCAN, HISS and r²SCAN"}, "the_lower_barrier_on_the_curves_is": {"the hole's": "HSE06, DD-r²SCAN, HISS and r²SCAN"}, "the_electron's_capture_is": {"inverted": "HSE06, DD-r²SCAN, HISS and r²SCAN"}, "the_hole's_capture_is": {"inverted": "HSE06, DD-r²SCAN and HISS", "not inverted": "r²SCAN"}, "range_of_λ_among_the_hybrids_as_percent_of_its_mean": 7}, "atoms_in_HSE06": {"orbital_that_takes_the_carrier": "By Löwdin's projections at x = 0.5 and one k-point, which can make like atoms differ, it has 20% on Ga1 (mostly p), 20% on Ga2 (mostly p) and 14% on Ga3 (mostly p), and 6% on the half of the atoms that is furthest from the defect.", "bonds_and_near_distances_that_change_most_Å_from_+1_to_0": ["Ga1–Ga2 3.866 → 3.414", "Ga1–Ga3 3.920 → 3.472", "Ga3–Ga2 3.925 → 3.478", "Ga1–N6 1.859 → 1.902", "N9–Ga2 1.860 → 1.902", "Ga1–N7 1.867 → 1.908", "Ga2–N8 1.867 → 1.907", "N4–Ga1 1.870 → 1.909", "Ga2–N5 1.871 → 1.908"], "shortest_distances_between_a_vacancy's_neighbours_Å": ["Ga–Ga 3.87 → 3.41 (3.18 in the perfect crystal)", "Ga–Li 3.79 → 3.51 (3.18 in the perfect crystal)", "Ga–Li 3.80 → 3.52 (3.18 in the perfect crystal)", "Ga–Li 3.84 → 3.55 (3.18 in the perfect crystal)", "Ga–Ga 3.92 → 3.47 (3.18 in the perfect crystal)", "Ga–Ga 3.93 → 3.48 (3.18 in the perfect crystal)"], "columns": "atom | place at x = 0, in Å from the defect's middle | move to x = 1, in Å | moments at x = 0 and 1, in μB | Bader charges likewise", "nearest_atoms": ["Li1 | -0.94 -0.54 0.37 | 0.08 0.04 -0.03 | 0.00 0.04 | 0.87 0.87", "N1 | -0.64 -2.28 -0.40 | 0.00 -0.01 0.00 | 0.00 0.01 | -1.74 -1.75", "N2 | -2.30 0.58 -0.40 | 0.00 0.00 0.00 | 0.00 0.01 | -1.75 -1.75", "N3 | -0.64 -0.37 2.28 | 0.00 0.00 0.01 | 0.00 0.01 | -1.74 -1.74", "Ga1 | 0.92 2.76 0.41 | 0.03 -0.25 -0.09 | 0.00 0.19 | 1.58 1.38", "Ga2 | 2.86 -0.59 0.41 | -0.20 0.14 -0.09 | 0.00 0.18 | 1.58 1.38", "Ga3 | 0.92 0.53 -2.81 | 0.02 0.01 0.27 | 0.00 0.15 | 1.60 1.46", "N4 | 2.54 3.29 -0.37 | 0.01 0.01 0.00 | 0.00 0.04 | -1.67 -1.67", "N5 | 4.12 0.55 -0.37 | 0.01 0.00 0.00 | 0.00 0.04 | -1.67 -1.67", "N6 | -0.67 3.31 -0.38 | 0.02 -0.02 0.00 | 0.00 0.03 | -1.66 -1.67", "N7 | 0.94 2.39 2.24 | 0.00 -0.01 -0.02 | 0.00 0.03 | -1.67 -1.67", "N8 | 2.55 -0.38 2.24 | -0.01 0.01 -0.02 | 0.00 0.03 | -1.67 -1.67", "N9 | 2.53 -2.24 -0.38 | -0.01 0.03 0.00 | 0.00 0.03 | -1.66 -1.67"]}, "curves_in_HSE06": {"columns": "x | Q in u½Å | the cell's energy in eV above its own minimum, of Li_Ga–v_N(+1) | of Li_Ga–v_N(0). Brackets mark a point that the curve leaves out, as one charge's electrons are changing their state there or before it, and a dash one that wasn't obtained.", "points": ["-1.83 | -7.48 | 2.613 | –", "-1.34 | -5.49 | 1.400 | –", "-0.87 | -3.56 | 0.595 | (2.729)", "-0.42 | -1.70 | 0.137 | 1.722", "0.00 | 0.00 | 0.000 | 0.903", "0.25 | 1.02 | 0.050 | 0.521", "0.50 | 2.04 | 0.202 | 0.237", "0.75 | 3.06 | 0.453 | 0.060", "1.00 | 4.08 | 0.801 | 0.000", "1.38 | 5.64 | 1.489 | 0.146", "1.77 | 7.24 | (2.277) | 0.596", "2.20 | 8.96 | – | 1.179", "3.29 | 13.43 | – | 4.420"]}, "host_crystal": {"primitive_cell_Å": ["3.1839 0.0000 0.0000", "-1.5920 2.7574 0.0000", "0.0000 0.0000 5.1846"], "supercell_matrix": [[3, -1, 1], [-2, -3, 2], [1, -2, -2]], "nearest_image_Å": 12.6, "means_over_directions_in_r²SCAN": {"optical_permittivity": 5.43, "static_permittivity": 9.95, "mean_longitudinal_optical_phonon_meV": 91}, "masses_of_one_band_and_valley_in_HSE06": {"electron": {"density_of_states": 0.2, "harmonic_mean": 0.2}, "hole": {"density_of_states": 1.4, "harmonic_mean": 0.51}}}, "notes_on_the_results": {"notes_with_values_in_HSE06_unless_they_name_another_method": ["Li_Ga–v_N(0) is never the lowest charge (a negative U), by at least 0.09 eV: +1 and -1 are equal at 1.30 eV from the valence band's edge."]}, "run_times": ["HSE06 relaxation and search for lower electronic states in our DFT code, 3 runs (155 atoms): 20 to 23 s each on one H100.", "HSE06 in our DFT code: both charges' relaxations, the points of both curves, and the searches for lower electronic states (155 atoms): 143 s on one H100.", "HSE06 relaxation of the perfect supercell, and band edges in the primitive cell, in our DFT code (156 atoms): 19 s on one H200.", "HSE06 electron–phonon couplings with the band edges in our DFT code (155 atoms): 115 s on one H100.", "DD-r²SCAN in our DFT code: both charges' relaxations, the points of both curves, and the searches for lower electronic states (155 atoms): 222 s on one H100.", "DD-r²SCAN relaxation of the perfect supercell, and band edges in the primitive cell, in our DFT code (156 atoms): 17 s on one H200.", "HISS in our DFT code: both charges' relaxations, the points of both curves, and the searches for lower electronic states (155 atoms): 202 s on one H100.", "HISS relaxation of the perfect supercell, and band edges in the primitive cell, in our DFT code (156 atoms): 28 s on one H200.", "r²SCAN in our DFT code: both charges' relaxations, the points of both curves, and the searches for lower electronic states (155 atoms): 741 s on 32 vCPUs (AMD EPYC 9755).", "r²SCAN relaxation of the perfect supercell, and band edges in the primitive cell, in our DFT code (156 atoms): 12 s on one H200."]}